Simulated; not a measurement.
{"what": "The passage of one Ti atom through monolayer h-BN with a single N vacancy.", "series": ["Metals through monolayer h-BN with a single N vacancy (the metal changes)", "Ti through openings in monolayer h-BN (the opening changes)"], "method": "Plane-wave PAW DFT in our DFT code, with a smooth cutoff about 510 eV, Gaussian smearing of 0.01 eV, a dipole correction and a search for lower electronic states at each minimum and top. Structures, and every value that names no other method, are from r²SCAN+rVV10 on Γ alone, at its own lattice constant. The values of HSE06+rVV10, rev-vdW-DF2, RPBE are single points at those structures, and not their own minima or saddles. HSE06's rVV10 has our DFT code's own fitted damping. RPBE has no dispersion. The periodic cell is neutral, with one guest, and the sheet free-standing, with no substrate, metal film or field. Energies are static, with no zero-point or thermal terms, and with collinear spin and no spin–orbit coupling.", "search": "The learned potential PET-MAD-S 1.6 proposed the structures: it dropped the atom on up to ten spots of each face (or of one, where they're alike) and put it at 16 random places in the sheet, all within 2.3 Å of the defect's middle, and relaxed 15 ways through, of which 2 had their minima relaxed in DFT. The minima and tops given here were then relaxed in r²SCAN+rVV10, with every atom free and the cell fixed, the tops by a climbing elastic band. The atom was also dropped into the widest channel in r²SCAN+rVV10 itself. The path is the lowest over all those hops, which may be joined through copies by symmetry. Hops that looked far lower than the highest weren't climbed. No path was tried on which the atom stays behind in place of one of the sheet's, so a lower route may exist.", "lab_check": "The barriers are unchecked, as we found no measured one for a metal's passage through a known opening. Against related measurements, mostly on supported sheets or bulk crystals, r²SCAN+rVV10 missed two of our marks. Taking a top under the free atom's energy plus 0.3 eV as passable, it gave 4 of 5 reported outcomes (3 of them inferred with DFT's help), but not the only one that was blocked, Au at bilayer silica. For K on graphene it gave a binding 46% (0.46 eV) stronger, and a height just over 7% lower, than those on graphite, against marks of 25% and 7%. It met our marks on 6 bond lengths in graphene's holes (1.2% off on average; 4 are EXAFS fits of N-doped carbon powders) and on adatoms' sites and magnetism (5 of 6 right, but not Co's site).", "known_errors": "The search can miss a lower path or minimum. A second one, with other random starts and twice the effort, moved 5 of 58 random cases' barriers by over 0.1 eV: one down by 0.4 eV (53%), and four up by 8 to 14%. Another learned potential led DFT to a barrier over 0.1 eV lower in 2 of 27 (by 4 to 5%), and to such a deeper minimum in 1 of 28 (by 7% of its binding). Cells about twice as large moved 10 barriers by 0.05 eV on average (1.5% of their mean, but 45% of the smallest), and their binding energies by up to 7%, though the cases that depend most on the k-mesh weren't among them. In 4 cases VASP, on the same structures, differed by up to 0.02 eV in the barrier (at most 8%) and up to 0.13 eV in the binding energy (29% of that one).", "definitions": "A minimum counts if the guest has pulled none of the sheet's atoms from its place and lies within 3.1 Å of the defect's axis, or else only where no other was found. A landing is the lowest such one that an atom dropped from that side relaxed into, which can lie within the sheet, or at which the proposed paths stopped at over 0.5 Å from the middle on that side, if the way from there has the same top. A barrier is the path's top over that landing, so it leaves out the energy to get away again afterwards. The binding energy is the free atom's and the empty sheet's, less that of the deepest minimum that counts, which needn't lie on the path. A height is over the sheet's middle plane, as that lies about the atom. The solid metal is hcp Ti.", "empty_sheet": {"cell": "B36N35", "unstrained_lattice_constant_A": 2.499, "faces_are_alike": false, "widest_straight_channel_radius_to_the_nuclei_A": 1.39, "buckling_A": 0.49, "cell_moment_muB": {"r²SCAN+rVV10": 1.0, "HSE06+rVV10": 1.0, "rev-vdW-DF2": 1.0, "RPBE": 1.0}, "highest_filled_and_lowest_empty_level_from_the_upper_vacuum_eV": {"r²SCAN+rVV10": [-3.67, -2.22], "HSE06+rVV10": [-3.92, -2.13]}, "about": "This is the lowest form that was found from starts near the plain cut. One whose atoms have hopped to other sites could be lower.", "largest_move_as_the_opening_relaxed_A": 0.35}, "free_atom_moment_muB": {"r²SCAN+rVV10": 4.0, "HSE06+rVV10": 2.0, "rev-vdW-DF2": 3.47, "RPBE": 3.67}, "outcome": "A trap lies on the path, out of which the atom has to climb about 3.0 eV in r²SCAN+rVV10, more than the barrier from above.", "energies": {"barrier_from_above_eV": {"r²SCAN+rVV10": 1.81, "HSE06+rVV10": 2.04, "rev-vdW-DF2": 1.93, "RPBE": 1.88}, "barrier_from_below_eV": {"r²SCAN+rVV10": 1.81, "HSE06+rVV10": 2.04, "rev-vdW-DF2": 1.93, "RPBE": 1.88}, "binding_energy_eV": {"r²SCAN+rVV10": 2.79, "HSE06+rVV10": 2.8, "rev-vdW-DF2": 3.31, "RPBE": 2.67}, "top_over_the_free_atom_eV": {"r²SCAN+rVV10": -0.98, "HSE06+rVV10": -0.76, "rev-vdW-DF2": -1.37, "RPBE": -0.79}, "deepest_minimum_over_the_solid_metal_eV": {"r²SCAN+rVV10": 2.09}, "top_over_the_solid_metal_eV": {"r²SCAN+rVV10": 3.9}, "deepest_minimum_over_an_adatom_on_the_perfect_sheet_eV": {"r²SCAN+rVV10": -1.95, "HSE06+rVV10": -2.1, "rev-vdW-DF2": -2.4, "RPBE": -2.3}, "top_over_an_adatom_on_the_perfect_sheet_eV": {"r²SCAN+rVV10": -0.14, "HSE06+rVV10": -0.07, "rev-vdW-DF2": -0.46, "RPBE": -0.42}}, "agreement": {"barrier_from_above": "The 4 functionals span 0.23 eV (13% of r²SCAN+rVV10's value), and agree on the sign.", "binding_energy": "The 4 functionals span 0.64 eV (23% of r²SCAN+rVV10's value), and agree on the sign.", "top_over_the_free_atom": "The 4 functionals span 0.61 eV (62% of r²SCAN+rVV10's value), and agree on the sign."}, "landing_from_above": {"height_A": 1.8, "nearest_neighbours_A": {"B": [2.16, 2.16, 2.16]}, "guest_hirshfeld_moment_muB": 0.63, "guest_bader_charge_e": 0.87, "largest_move_of_a_sheet_atom_A": 0.93, "cell_moment_muB": {"r²SCAN+rVV10": 1.0, "HSE06+rVV10": 1.0, "rev-vdW-DF2": 1.0, "RPBE": 1.0}, "highest_filled_and_lowest_empty_level_from_the_upper_vacuum_eV": {"r²SCAN+rVV10": [-3.7, -2.68], "HSE06+rVV10": [-3.87, -2.64]}}, "landing_from_below": {"height_A": -1.81, "nearest_neighbours_A": {"B": [2.16, 2.16, 2.16]}, "guest_hirshfeld_moment_muB": 0.63, "guest_bader_charge_e": 0.87, "largest_move_of_a_sheet_atom_A": 0.74, "cell_moment_muB": {"r²SCAN+rVV10": 1.0, "HSE06+rVV10": 1.0, "rev-vdW-DF2": 1.0, "RPBE": 1.0}, "highest_filled_and_lowest_empty_level_from_the_upper_vacuum_eV": {"r²SCAN+rVV10": [-4.18, -3.17], "HSE06+rVV10": [-4.37, -3.14]}}, "top_of_the_path": {"height_A": -0.0, "nearest_neighbours_A": {"N": [1.9, 2.12, 2.34], "B": [1.95, 2.07, 2.36, 2.36]}, "guest_hirshfeld_moment_muB": 0.38, "guest_bader_charge_e": 1.51, "sheet_bonds_opened": ["B–N from 1.48 to 3.50 Å"], "largest_move_of_a_sheet_atom_A": 1.87, "cell_moment_muB": {"r²SCAN+rVV10": 1.0, "HSE06+rVV10": 1.0, "rev-vdW-DF2": 1.0, "RPBE": 1.0}, "highest_filled_and_lowest_empty_level_from_the_upper_vacuum_eV": {"r²SCAN+rVV10": [-4.38, -2.96], "HSE06+rVV10": [-4.91, -2.48]}, "energy_of_bending_the_sheet_alone_eV": 6.79}, "lower_minimum_with_an_atom_of_the_sheet_out_of_its_place": {"under_the_deepest_that_counts_eV": 1.17, "height_A": 0.76, "from_the_axis_A": 0.98, "nearest_neighbours_A": {"N": [1.87, 1.87], "B": [2.0, 2.4, 2.4]}, "sheet_bonds_opened": ["B–N from 1.48 to 2.98 Å", "B–N from 1.46 to 2.98 Å"], "sheet_bonds_made": ["B–B from 2.19 to 1.63 Å", "B–B from 2.44 to 1.63 Å"]}, "path": {"about": "From above to below, in r²SCAN+rVV10. Energies count from the landing from above, and the images' include the smearing's entropy.", "steps": [{"minimum_eV": 0.0, "height_A": 1.8, "nearest_neighbours_A": {"B": [2.16, 2.16, 2.16]}}, {"hop": "climbed", "top_eV": 1.81, "images_height_A": [1.8, 1.42, 1.01, 0.8, 1.18, -0.0, -0.86, -0.89], "images_eV": [0.0, 0.78, -0.41, -1.13, 0.61, 1.81, 1.5, 1.5], "images_cell_moment_muB": [1.0, 1.0, 1.0, 1.0, 1.0, 1.0, 1.0, 1.0], "its_dips_relaxed": [{"minimum_eV": -1.17, "height_A": 0.76, "nearest_neighbours_A": {"N": [1.87, 1.87], "B": [2.0, 2.4, 2.4]}}]}, {"minimum_eV": 1.5, "height_A": -0.89, "nearest_neighbours_A": {"N": [1.94, 2.46, 2.5], "B": [2.01, 2.11, 2.37, 2.5]}}, {"hop": "climbed", "top_eV": 1.51, "images_height_A": [-0.89, -1.07, -1.32, -1.59, -1.74, -1.81], "images_eV": [1.5, 1.51, 1.4, 0.79, 0.14, 0.0], "images_cell_moment_muB": [1.0, 1.0, 1.0, 1.0, 1.0, 1.0]}, {"minimum_eV": 0.0, "height_A": -1.81, "nearest_neighbours_A": {"B": [2.16, 2.16, 2.16]}}], "crosses_this_far_from_the_axis_A": 1.0}, "structures": {"about": "Cartesian positions in Å, from r²SCAN+rVV10, of the guest and of 24 of the sheet's atoms about its way.", "cell": [[14.996, 0.0, 0.0], [-7.498, 12.987, 0.0], [0.0, 0.0, 14.0]], "empty": ["B -1.09 0.70 0.12", "B -2.47 2.87 -0.01", "N -1.21 2.15 -0.03", "N -2.49 4.32 -0.04", "B 1.24 -3.60 -0.13", "B 0.00 -1.43 -0.35", "N 1.23 -2.14 -0.17", "B 1.09 0.70 0.12", "N 2.39 0.00 0.14", "B 0.00 2.91 -0.05", "N 1.21 2.15 -0.03", "N 0.00 4.34 -0.08", "B 2.47 -1.44 0.01", "B 3.68 0.71 0.12", "B 2.47 2.87 -0.01", "N -4.96 0.00 0.12", "N -3.73 -2.16 0.03", "B -3.68 0.71 0.12", "N -2.39 0.00 0.14", "N -3.72 2.15 0.07", "B -1.24 -3.60 -0.13", "N 0.00 -4.33 -0.15", "B -2.47 -1.44 0.00", "N -1.23 -2.14 -0.17"], "landing_from_above": ["Ti 0.00 0.00 2.12", "B -1.31 0.76 0.58", "B -2.50 2.89 0.06", "N -1.26 2.17 0.24", "N -2.50 4.33 -0.05", "B 1.25 -3.61 0.06", "B 0.00 -1.51 0.58", "N 1.25 -2.18 0.25", "B 1.31 0.75 0.58", "N 2.51 0.00 0.25", "B 0.00 2.89 0.18", "N 1.26 2.17 0.25", "N 0.00 4.33 0.01", "B 2.50 -1.44 0.18", "B 3.75 0.72 0.06", "B 2.50 2.89 0.06", "N -5.00 0.00 -0.05", "N -3.75 -2.16 0.01", "B -3.75 0.72 0.06", "N -2.51 0.00 0.24", "N -3.75 2.17 0.03", "B -1.25 -3.61 0.06", "N 0.00 -4.33 0.03", "B -2.50 -1.44 0.18", "N -1.25 -2.18 0.25"], "landing_from_below": ["Ti 0.00 0.00 -2.12", "B -1.31 0.76 -0.58", "B -2.50 2.89 -0.06", "N -1.26 2.17 -0.24", "N -2.50 4.33 0.05", "B 1.25 -3.61 -0.06", "B 0.00 -1.51 -0.58", "N 1.25 -2.18 -0.24", "B 1.31 0.75 -0.58", "N 2.51 0.00 -0.24", "B 0.00 2.89 -0.18", "N 1.26 2.17 -0.24", "N 0.00 4.33 -0.01", "B 2.50 -1.44 -0.18", "B 3.75 0.72 -0.06", "B 2.50 2.89 -0.06", "N -5.00 0.00 0.05", "N -3.75 -2.16 -0.01", "B -3.75 0.72 -0.06", "N -2.51 0.00 -0.24", "N -3.75 2.17 -0.03", "B -1.25 -3.61 -0.06", "N 0.00 -4.33 -0.03", "B -2.50 -1.44 -0.18", "N -1.25 -2.18 -0.24"], "top_of_the_path": ["Ti -1.03 0.13 -0.04", "B -0.50 1.20 -1.58", "B -2.47 2.84 -0.27", "N -1.15 2.19 -0.51", "N -2.48 4.29 -0.18", "B 1.26 -3.64 0.14", "B 0.10 -1.50 0.52", "N 1.29 -2.19 0.21", "B 1.18 0.80 -0.50", "N 2.43 0.01 -0.41", "B 0.05 2.95 -0.17", "N 1.28 2.20 -0.12", "N 0.01 4.36 -0.01", "B 2.47 -1.43 -0.15", "B 3.70 0.72 -0.28", "B 2.52 2.90 -0.04", "N -5.06 -0.02 0.18", "N -3.82 -2.20 0.47", "B -3.81 0.69 0.32", "N -2.71 -0.04 0.84", "N -3.72 2.12 -0.05", "B -1.26 -3.60 0.34", "N -0.01 -4.33 0.22", "B -2.62 -1.46 0.70", "N -1.26 -2.13 0.53"]}, "run_times": ["relaxation with r²SCAN+rVV10 in our DFT code (2 atoms): 4 s on 8 vCPUs (AMD EPYC).", "starting structures, relaxed by the learned potential PET-MAD-S 1.6 (71 atoms): 65 s on 4 vCPUs (AMD EPYC).", "r²SCAN+rVV10 relaxations in our DFT code, with searches for lower electronic states, 25 runs (71 to 72 atoms): 57 to 251 s each on 16 vCPUs (AMD EPYC).", "a search for resting places and paths, by the learned potential PET-MAD-S 1.6 (72 atoms): 961 s on 8 vCPUs (AMD EPYC).", "r²SCAN+rVV10 climbing elastic band in our DFT code, with a search for lower electronic states at its top, 5 runs (72 atoms): 447 to 932 s each on 16 vCPUs (AMD EPYC).", "single points in our DFT code, with searches for lower electronic states, by r²SCAN+rVV10, rev-vdW-DF2, RPBE, 5 runs (1 to 72 atoms): 79 to 505 s each on 16 vCPUs (AMD EPYC).", "HSE06+rVV10 single point in our DFT code, started from r²SCAN+rVV10's, with searches for lower electronic states, 2 runs (1 to 72 atoms): 19 to 20 s each on one H100.", "HSE06+rVV10 single point in our DFT code, started from r²SCAN+rVV10's, with searches for lower electronic states, 3 runs (71 to 72 atoms): 20 to 23 s each on one H200.", "single points in our DFT code, with searches for lower electronic states, by r²SCAN+rVV10 (71 atoms): 58 s on 16 vCPUs (AMD EPYC).", "r²SCAN+rVV10 single points of the free atom in our DFT code, from 2 starts of its spin, with searches for lower electronic states (1 atoms): 123 s on 8 vCPUs (AMD EPYC).", "rev-vdW-DF2 single points of the free atom in our DFT code, from 2 starts of its spin, with searches for lower electronic states (1 atoms): 105 s on 8 vCPUs (Intel Xeon).", "RPBE single points of the free atom in our DFT code, from 2 starts of its spin, with searches for lower electronic states (1 atoms): 50 s on 8 vCPUs (AMD EPYC).", "HSE06+rVV10 single points of the free atom in our DFT code, from 2 starts of its spin, with searches for lower electronic states (1 atoms): 210 s on 8 vCPUs (AMD EPYC).", "r²SCAN+rVV10 relaxation of the solid metal in our DFT code (2 atoms): 12 s on 8 vCPUs (AMD EPYC)."]}